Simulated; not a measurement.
{"subject": "A step of wet etching: the Ge–Sn bond of GeF₃–SnH₃, attacked in water by peracetic acid, as an oxidant, with 3 further water molecules", "context": "The cluster is a free molecule that stands for one site of GeSn, with no lattice to hold it. The etchant is met in mixtures of HF, H₂O₂ and acetic acid. Clusters and etchants are crossed systematically, so this needn't be a workable etch, and one step's rate isn't a film's etch rate.", "cluster_smiles": "[F][Ge:1]([F])([F])[SnH3:2]", "etchant_smiles": "[OH:3][O:4]C(C)=O", "numbered_atoms": "1 is the centre, 2 leaves it, and 3 or an atom like it attacks, and parts from 4. Protons on N, O, S and halogens are free to move, so the names are of the starting forms.", "total_charge": 0, "method": {"search": "A learned potential (OrbMol-v2), with a correction for the solvent that we fitted to DFT, searched at random for the complexes, intermediates and saddles, with protons passing directly or by way of the other molecules. It kept only paths on which the named etchant breaks the named bond, though a water may bind the centre too, and which leave the cluster's other bonds whole. So an attack by another of the molecules, on another bond or on a capping group may be faster. Most of that search ran on a quicker network that we taught to copy the potential, which then refined the lowest. A further search sought only a 1,2-shift, in which the oxidant's O binds one end of the bond, and the other end moves on to it as the oxidant splits. All structures are closed shells, so no path by way of radicals, or of the solid's own electrons and holes, was searched.", "structures_and_vibrations": "B3LYP-D4 in PySCF, in a C-PCM continuum of water with SMD's radii (but at least 2 Å for metals), then converged the lowest candidates, followed each saddle downhill to both its ends by relaxations in short steps, and gave the vibrations, by differences of its forces. Its basis is def2-SVP on H to F, and def2-TZVP on heavier atoms without the main groups' f functions, with diffuse functions on N, chalcogens and halogens. Every structure, vibration and energy here is from DFT or beyond. ", "energies": "Final energies are single points by PySCF, in the def2-TZVPD basis with density fitting, in SMD's continuum of water at 25 °C, with SMD18's radii for Br and I and at least 2 Å for each metal. Elements past Kr have def2's scalar-relativistic core potentials, and there is no other relativity, no spin–orbit coupling and no counterpoise correction. The second continuum is C-PCM, with 1.2 times the van der Waals radii (1.32 Å for H, and at least 2.4 Å for metals) and no surface tensions. The values in a vacuum are on the same structures. There most ions with two or more negative charges don't bind their last electrons, which only the basis holds in. CCSD(T) is a composite estimate of its basis limit in a vacuum, with ωB97M-V's solvation energy added: Hartree–Fock in quadruple zeta, MP2's correlation extrapolated from triple and quadruple zeta (both by PySCF), and Psi4's DLPNO-CCSD(T) less its local MP2 in triple zeta, with its normal cut-offs, but for a tight one on pairs and looser ones on triples. The bases are jun-cc-pV(n+d)Z for H, B to F and Al to Cl, cc-pwCVnZ for the d block, and aug-cc-pwCVnZ less its highest diffuse shell for the heavier p block, with core potentials from Cu on. The d block's outer cores and the heavier p block's d shells are correlated, and other cores are frozen. On 14 small reactions of ours, the local approximation was 0.014 eV (0.6% of their mean size) from canonical CCSD(T) on average, and at most 0.04 eV (3%), and bound every complex a little too weakly.", "charges_and_bond_orders": "Charges, Wiberg's bond orders (both in intrinsic atomic orbitals) and frontier levels are ωB97M-V's in SMD. Atoms are numbered by their lines in that point's own structure, and angles are in degrees.", "free_energies": "A free energy adds to each method's energy the zero-point and thermal terms of a rigid rotor and harmonic oscillator, with Grimme's free-rotor entropy for soft modes, at 1 mol/L. Each state is the lowest arrangement that was found for it, with no symmetry number or entropy of conformers, so values are for one bond. Changes of conformer and of hydrogen bonds, the moves of protons away from an intermediate's centre or within the reactants' and products' complexes, and a metal's uptake of water are all taken to be fast.", "barriers_and_rates": "The barrier is the largest rise in free energy along the path, from the separate reactants, their complex, or any intermediate that is reached before that rise's top. B3LYP-D4, with estimated thermal terms, judges which minima off the path are so reached. But where such a minimum seemed deep enough to raise the barrier, and its way in lay within about 30 kJ/mol of that top, ωB97M-V at 25 °C settles it for all methods. Every method's barrier is along the path that is lowest by ωB97M-V, which needn't be its own lowest. Rates are Eyring's, with no tunnelling or recrossing. The continuum is that of pure water at 25 °C at every temperature, which is a rough stand-in for a hot or concentrated bath, and its own entropy is counted in the energy. Bringing molecules together costs a gas's entropy here, so a barrier from the separate reactants probably grows too fast with temperature, by roughly 15 kJ/mol in 100 K, and these rates give no reliable activation energy."}, "known_errors": "These calculations missed their check against measurements, in every method. On 31 measured rates of molecules in water, ωB97M-V's barriers are 13 kJ/mol (17%) off on average, which is over a hundredfold in rate. It orders 49 of 53 clearly different pairs of molecules' rates rightly, but its differences are about as far off as the measured ones are large. Against 19 etch rates of Si, Ge and their compounds, each taken as one site's barrier, it's 27 kJ/mol (30%) off, and orders only 16 of 21 clear pairs rightly, so it doesn't predict selectivities. Its 22 activation energies are 30 kJ/mol (51%) too low on average. No molecule tested an oxidation, fluoride's attack on Si, or any bond of Si or Ge but Si–O, and nothing tested HfO₂, ZrO₂, a low-k film or any III–V compound but AlN. In our oxidations by peroxides, ωB97M-V is on average 14 kJ/mol (about 12% of the barrier) above CCSD(T) at 100 highest saddles whose O–O is over 1.7 Å, by up to 49, but on average level with it at 292 shorter ones. So a barrier with a long O–O is probably too high, and its choice between two mechanisms with unlike O–O lengths is unreliable. The products' complex is the lowest oxidised form that was found, which may lie further steps beyond the last saddle. In our own tests, three new searches in place of the one, with an earlier and less thorough way of following them up, moved 102 barriers by 4 kJ/mol (6%) on average, 13 of them by over 10, and by at most 26. Converging and vibrating the structures again in a triple-zeta basis on every atom moved 21 smaller cases' barriers by 1.2 kJ/mol (1.4%) on average, and by at most 4. The forces leave out the grid's response. Adding it, on a finer grid, moved 34 structures' free energies by 0.3 kJ/mol on average (0.4% of a typical barrier), and by at most 3.", "separate_reactants": {"about": "The zero of every level is the cluster alone at 1 mol/L, and the etchant together with its waters at 1 mol/L, each in the continuum.", "cluster": {"centre": "Ge2", "centre's_charge": 1.38, "centre's_neighbours": [{"atoms": "Ge2–Sn5", "group": "SnH₃, which leaves", "length_ang": 2.672, "bond_order": 0.81, "charge": 0.71}, {"atoms": "Ge2–F1", "group": "F", "length_ang": 1.781, "bond_order": 0.63, "charge": -0.58, "hydrogen_bonds_accepted": 0, "angle_from_the_leaving_atom": 119}, {"atoms": "Ge2–F3", "group": "F", "length_ang": 1.781, "bond_order": 0.63, "charge": -0.58, "hydrogen_bonds_accepted": 0, "angle_from_the_leaving_atom": 119}, {"atoms": "Ge2–F4", "group": "F", "length_ang": 1.781, "bond_order": 0.63, "charge": -0.58, "hydrogen_bonds_accepted": 0, "angle_from_the_leaving_atom": 119}], "highest_filled_eV": -10.815, "lowest_empty_eV": 0.402, "imaginary_modes_counted_as_real_per_cm": ["53i"]}, "etchant_with_its_waters": {"molecules": "C₂H₄O₃ + 3 H₂O", "highest_filled_eV": -11.032}}, "mechanism": "oxidation in several steps", "lowest_path_found": [{"point": "the reactants' complex", "molecules": "GeSnH₃F₃ + C₂H₄O₃ + 3 H₂O", "free_energy_at_25_C_kJ_per_mol": {"ωB97M-V": 26.0, "PBE0-D3(BJ)": 29.4, "r²SCAN-D4": 24.0, "LC-ωPBE-D3(BJ)": 30.0, "ωB97M-V in C-PCM": 21.9}, "energy_without_thermal_terms_by_ωB97M-V_kJ_per_mol": -28.9, "centre": "Ge2", "centre's_charge": 1.35, "centre's_neighbours": [{"atoms": "Ge2–Sn5", "group": "SnH₃, which leaves", "length_ang": 2.663, "bond_order": 0.81, "charge": 0.7}, {"atoms": "Ge2–F1", "group": "F", "length_ang": 1.793, "bond_order": 0.6, "charge": -0.56, "hydrogen_bonds_accepted": 1, "angle_from_the_leaving_atom": 120}, {"atoms": "Ge2–F3", "group": "F", "length_ang": 1.778, "bond_order": 0.63, "charge": -0.58, "hydrogen_bonds_accepted": 0, "angle_from_the_leaving_atom": 122}, {"atoms": "Ge2–F4", "group": "F", "length_ang": 1.792, "bond_order": 0.61, "charge": -0.59, "hydrogen_bonds_accepted": 0, "angle_from_the_leaving_atom": 116}]}, {"point": "held point 1", "what": "No lower saddle was found for this part, in which Sn5–O13 forms. In its place this is the structure relaxed with Sn5–O13 held apart, from which DFT falls to the bonded side when it's let go.", "force_left_on_that_bond_eV_per_ang": 0.04, "free_energy_at_25_C_kJ_per_mol": {"ωB97M-V": 40.7, "PBE0-D3(BJ)": 45.9, "r²SCAN-D4": 43.5, "LC-ωPBE-D3(BJ)": 42.0, "ωB97M-V in C-PCM": 37.9}, "energy_without_thermal_terms_by_ωB97M-V_kJ_per_mol": -8.5, "centre": "Ge2", "centre's_charge": 1.36, "centre's_neighbours": [{"atoms": "Ge2–Sn5", "group": "SnH₃, which leaves", "length_ang": 2.672, "bond_order": 0.81, "charge": 0.67}, {"atoms": "Ge2–F1", "group": "F", "length_ang": 1.781, "bond_order": 0.63, "charge": -0.58, "hydrogen_bonds_accepted": 0, "angle_from_the_leaving_atom": 124}, {"atoms": "Ge2–F3", "group": "F", "length_ang": 1.799, "bond_order": 0.6, "charge": -0.6, "hydrogen_bonds_accepted": 0, "angle_from_the_leaving_atom": 111}, {"atoms": "Ge2–F4", "group": "F", "length_ang": 1.781, "bond_order": 0.63, "charge": -0.58, "hydrogen_bonds_accepted": 0, "angle_from_the_leaving_atom": 123}], "other_changing_bonds": [{"atoms": "Sn5–O13", "length_ang": 3.649, "bond_order": 0}], "other_imaginary_modes_counted_as_real_per_cm": ["17i"]}, {"point": "intermediate 1", "what": "an intermediate with the bond whole", "molecules": "GeSnH₅OF₃ + C₂H₄O₃ + 2 H₂O", "free_energy_at_25_C_kJ_per_mol": {"ωB97M-V": 22.0, "PBE0-D3(BJ)": 28.0, "r²SCAN-D4": 26.7, "LC-ωPBE-D3(BJ)": 30.4, "ωB97M-V in C-PCM": 25.7}, "energy_without_thermal_terms_by_ωB97M-V_kJ_per_mol": -36.3, "centre": "Ge2", "centre's_charge": 1.18, "centre's_neighbours": [{"atoms": "Ge2–Sn5", "group": "SnH₃(O), which leaves", "length_ang": 2.993, "bond_order": 0.46, "charge": 0.85}, {"atoms": "Ge2–F1", "group": "F", "length_ang": 1.819, "bond_order": 0.61, "charge": -0.61, "hydrogen_bonds_accepted": 0, "angle_from_the_leaving_atom": 125}, {"atoms": "Ge2–F3", "group": "F", "length_ang": 1.858, "bond_order": 0.54, "charge": -0.58, "hydrogen_bonds_accepted": 1, "angle_from_the_leaving_atom": 118}, {"atoms": "Ge2–F4", "group": "F", "length_ang": 1.821, "bond_order": 0.61, "charge": -0.61, "hydrogen_bonds_accepted": 0, "angle_from_the_leaving_atom": 124}]}, {"point": "saddle 1", "what": "Between the two ends of its descents, Sn5–O6 forms, Ge2–Sn5 breaks and H24 moves from O6 to O12.", "unstable_mode_per_cm": "58i", "that_mode_mostly_changes": ["Sn5–O6", "Ge2–Sn5"], "free_energy_at_25_C_kJ_per_mol": {"ωB97M-V": 56.0, "PBE0-D3(BJ)": 74.2, "r²SCAN-D4": 68.1, "LC-ωPBE-D3(BJ)": 77.6, "ωB97M-V in C-PCM": 66.1}, "energy_without_thermal_terms_by_ωB97M-V_kJ_per_mol": -1.3, "centre": "Ge2", "centre's_charge": 1.03, "centre's_neighbours": [{"atoms": "Ge2–Sn5", "group": "SnH₃(O), which leaves", "length_ang": 3.665, "bond_order": 0.14, "charge": 1.02}, {"atoms": "Ge2–F1", "group": "F", "length_ang": 1.851, "bond_order": 0.59, "charge": -0.63, "hydrogen_bonds_accepted": 0, "angle_from_the_leaving_atom": 127}, {"atoms": "Ge2–F3", "group": "F", "length_ang": 1.882, "bond_order": 0.55, "charge": -0.61, "hydrogen_bonds_accepted": 1, "angle_from_the_leaving_atom": 107}, {"atoms": "Ge2–F4", "group": "F", "length_ang": 1.881, "bond_order": 0.55, "charge": -0.61, "hydrogen_bonds_accepted": 1, "angle_from_the_leaving_atom": 134}], "other_changing_bonds": [{"atoms": "Sn5–O6", "length_ang": 3.125, "bond_order": 0.04}]}, {"point": "intermediate 2", "what": "an intermediate with the bond broken and nothing in its place", "molecules": "SnC₂H₈O₄ + GeF₃⁻ + H₃O⁺ + H₂O", "free_energy_at_25_C_kJ_per_mol": {"ωB97M-V": 21.9, "PBE0-D3(BJ)": 37.5, "r²SCAN-D4": 24.6, "LC-ωPBE-D3(BJ)": 41.9, "ωB97M-V in C-PCM": 23.7}, "energy_without_thermal_terms_by_ωB97M-V_kJ_per_mol": -33.0, "centre": "Ge2", "centre's_charge": 1.0, "centre's_neighbours": [{"atoms": "Ge2–Sn5", "group": "SnH₃(O)(O), which leaves", "length_ang": 6.853, "bond_order": 0, "charge": 1.05}, {"atoms": "Ge2–F1", "group": "F", "length_ang": 1.857, "bond_order": 0.6, "charge": -0.64, "hydrogen_bonds_accepted": 0, "angle_from_the_leaving_atom": 106}, {"atoms": "Ge2–F3", "group": "F", "length_ang": 1.914, "bond_order": 0.52, "charge": -0.59, "hydrogen_bonds_accepted": 1, "angle_from_the_leaving_atom": 54}, {"atoms": "Ge2–F4", "group": "F", "length_ang": 1.89, "bond_order": 0.55, "charge": -0.6, "hydrogen_bonds_accepted": 1, "angle_from_the_leaving_atom": 42}], "imaginary_modes_counted_as_real_per_cm": ["11i"]}, {"point": "saddle 2", "what": "Between the two ends of its descents, H17 moves from O12 to O6.", "unstable_mode_per_cm": "264i", "that_mode_mostly_changes": ["O12–H17"], "free_energy_at_25_C_kJ_per_mol": {"ωB97M-V": 44.0, "PBE0-D3(BJ)": 71.6, "r²SCAN-D4": 58.8, "LC-ωPBE-D3(BJ)": 70.2, "ωB97M-V in C-PCM": 55.3}, "energy_without_thermal_terms_by_ωB97M-V_kJ_per_mol": -7.3, "centre": "Ge2", "centre's_charge": 0.98, "centre's_neighbours": [{"atoms": "Ge2–Sn5", "group": "SnH₃(O)(O), which leaves", "length_ang": 7.012, "bond_order": 0, "charge": 1.06}, {"atoms": "Ge2–F1", "group": "F", "length_ang": 1.863, "bond_order": 0.59, "charge": -0.64, "hydrogen_bonds_accepted": 0, "angle_from_the_leaving_atom": 104}, {"atoms": "Ge2–F3", "group": "F", "length_ang": 1.885, "bond_order": 0.55, "charge": -0.6, "hydrogen_bonds_accepted": 1, "angle_from_the_leaving_atom": 52}, {"atoms": "Ge2–F4", "group": "F", "length_ang": 1.893, "bond_order": 0.54, "charge": -0.61, "hydrogen_bonds_accepted": 1, "angle_from_the_leaving_atom": 43}], "other_changing_bonds": [{"atoms": "O12–H17", "length_ang": 2.272, "bond_order": 0}]}, {"point": "intermediate 3", "what": "an intermediate with the bond broken and nothing in its place", "molecules": "SnC₂H₉O₄⁺ + GeF₃⁻ + 2 H₂O", "free_energy_at_25_C_kJ_per_mol": {"ωB97M-V": 14.1, "PBE0-D3(BJ)": 33.3, "r²SCAN-D4": 24.2, "LC-ωPBE-D3(BJ)": 35.0, "ωB97M-V in C-PCM": 10.8}, "energy_without_thermal_terms_by_ωB97M-V_kJ_per_mol": -35.8, "centre": "Ge2", "centre's_charge": 1.0, "centre's_neighbours": [{"atoms": "Ge2–Sn5", "group": "SnH₃(O)(O), which leaves", "length_ang": 4.612, "bond_order": 0, "charge": 1.02}, {"atoms": "Ge2–F1", "group": "F", "length_ang": 1.855, "bond_order": 0.6, "charge": -0.64, "hydrogen_bonds_accepted": 0, "angle_from_the_leaving_atom": 68}, {"atoms": "Ge2–F3", "group": "F", "length_ang": 1.885, "bond_order": 0.55, "charge": -0.6, "hydrogen_bonds_accepted": 1, "angle_from_the_leaving_atom": 44}, {"atoms": "Ge2–F4", "group": "F", "length_ang": 1.919, "bond_order": 0.51, "charge": -0.58, "hydrogen_bonds_accepted": 1, "angle_from_the_leaving_atom": 57}], "imaginary_modes_counted_as_real_per_cm": ["66i", "5i"]}, {"point": "saddle 3", "what": "Between the two ends of its descents, Sn5–O10 forms and Sn5–O6 breaks.", "unstable_mode_per_cm": "51i", "that_mode_mostly_changes": ["Sn5–O10", "Sn5–O6"], "free_energy_at_25_C_kJ_per_mol": {"ωB97M-V": 18.2, "PBE0-D3(BJ)": 37.6, "r²SCAN-D4": 29.2, "LC-ωPBE-D3(BJ)": 40.0, "ωB97M-V in C-PCM": 9.8}, "energy_without_thermal_terms_by_ωB97M-V_kJ_per_mol": -34.0, "centre": "Ge2", "centre's_charge": 1.0, "centre's_neighbours": [{"atoms": "Ge2–Sn5", "group": "SnH₃(O), which leaves", "length_ang": 4.831, "bond_order": 0, "charge": 1.02}, {"atoms": "Ge2–F1", "group": "F", "length_ang": 1.856, "bond_order": 0.59, "charge": -0.64, "hydrogen_bonds_accepted": 0, "angle_from_the_leaving_atom": 61}, {"atoms": "Ge2–F3", "group": "F", "length_ang": 1.887, "bond_order": 0.55, "charge": -0.6, "hydrogen_bonds_accepted": 1, "angle_from_the_leaving_atom": 44}, {"atoms": "Ge2–F4", "group": "F", "length_ang": 1.909, "bond_order": 0.52, "charge": -0.59, "hydrogen_bonds_accepted": 1, "angle_from_the_leaving_atom": 63}], "other_changing_bonds": [{"atoms": "Sn5–O6", "length_ang": 2.9, "bond_order": 0.08}, {"atoms": "Sn5–O10", "length_ang": 2.901, "bond_order": 0.08}], "other_imaginary_modes_counted_as_real_per_cm": ["21i"]}, {"point": "intermediate 4", "what": "an intermediate with the bond broken and nothing in its place", "molecules": "SnC₂H₉O₄⁺ + GeF₃⁻ + 2 H₂O", "free_energy_at_25_C_kJ_per_mol": {"ωB97M-V": 15.1, "PBE0-D3(BJ)": 35.8, "r²SCAN-D4": 26.3, "LC-ωPBE-D3(BJ)": 37.8, "ωB97M-V in C-PCM": 9.2}, "energy_without_thermal_terms_by_ωB97M-V_kJ_per_mol": -45.8, "centre": "Ge2", "centre's_charge": 1.0, "centre's_neighbours": [{"atoms": "Ge2–Sn5", "group": "SnH₃(O)(O), which leaves", "length_ang": 5.615, "bond_order": 0, "charge": 1.03}, {"atoms": "Ge2–F1", "group": "F", "length_ang": 1.857, "bond_order": 0.59, "charge": -0.64, "hydrogen_bonds_accepted": 0, "angle_from_the_leaving_atom": 96}, {"atoms": "Ge2–F3", "group": "F", "length_ang": 1.886, "bond_order": 0.55, "charge": -0.6, "hydrogen_bonds_accepted": 1, "angle_from_the_leaving_atom": 47}, {"atoms": "Ge2–F4", "group": "F", "length_ang": 1.909, "bond_order": 0.52, "charge": -0.59, "hydrogen_bonds_accepted": 1, "angle_from_the_leaving_atom": 44}]}, {"point": "saddle 4", "what": "Between the two ends of its descents, Ge2–O6 forms and O6–O7 breaks.", "unstable_mode_per_cm": "454i", "that_mode_mostly_changes": ["O6–O7", "Ge2–O6"], "free_energy_at_25_C_kJ_per_mol": {"ωB97M-V": 79.8, "PBE0-D3(BJ)": 83.0, "r²SCAN-D4": 50.4, "LC-ωPBE-D3(BJ)": 109.1, "ωB97M-V in C-PCM": 69.1}, "energy_without_thermal_terms_by_ωB97M-V_kJ_per_mol": 36.8, "centre": "Ge2", "centre's_charge": 1.08, "centre's_neighbours": [{"atoms": "Ge2–Sn5", "group": "SnH₃(O)(O), which leaves", "length_ang": 4.059, "bond_order": 0, "charge": 1.03}, {"atoms": "Ge2–F1", "group": "F", "length_ang": 1.85, "bond_order": 0.57, "charge": -0.64, "hydrogen_bonds_accepted": 0, "angle_from_the_leaving_atom": 158}, {"atoms": "Ge2–F3", "group": "F", "length_ang": 1.846, "bond_order": 0.57, "charge": -0.64, "hydrogen_bonds_accepted": 0, "angle_from_the_leaving_atom": 91}, {"atoms": "Ge2–F4", "group": "F", "length_ang": 1.859, "bond_order": 0.55, "charge": -0.64, "hydrogen_bonds_accepted": 0, "angle_from_the_leaving_atom": 107}, {"atoms": "Ge2–O6", "group": "OH(O)", "length_ang": 2.414, "bond_order": 0.29, "charge": -0.39, "hydrogen_bonds_accepted": 0, "angle_from_the_leaving_atom": 53}], "other_changing_bonds": [{"atoms": "O6–O7", "length_ang": 1.637, "bond_order": 0.73}], "other_imaginary_modes_counted_as_real_per_cm": ["48i", "9i"]}, {"point": "the products' complex", "molecules": "GeSnH₇O₃F₃ + C₂H₄O₂ + H₂O", "free_energy_at_25_C_kJ_per_mol": {"ωB97M-V": -371.1, "PBE0-D3(BJ)": -349.9, "r²SCAN-D4": -372.8, "LC-ωPBE-D3(BJ)": -377.1, "ωB97M-V in C-PCM": -369.4}, "energy_without_thermal_terms_by_ωB97M-V_kJ_per_mol": -442.3, "centre": "Ge2", "centre's_charge": 1.82, "centre's_neighbours": [{"atoms": "Ge2–Sn5", "group": "SnH₃(O), which leaves", "length_ang": 3.581, "bond_order": 0, "charge": 1.06}, {"atoms": "Ge2–F1", "group": "F", "length_ang": 1.827, "bond_order": 0.52, "charge": -0.61, "hydrogen_bonds_accepted": 0}, {"atoms": "Ge2–F3", "group": "F", "length_ang": 1.813, "bond_order": 0.54, "charge": -0.62, "hydrogen_bonds_accepted": 0}, {"atoms": "Ge2–F4", "group": "F", "length_ang": 1.818, "bond_order": 0.54, "charge": -0.62, "hydrogen_bonds_accepted": 0}, {"atoms": "Ge2–O6", "group": "OH(Sn)", "length_ang": 1.903, "bond_order": 0.5, "charge": -0.82, "hydrogen_bonds_accepted": 0}, {"atoms": "Ge2–O11", "group": "OH", "length_ang": 1.843, "bond_order": 0.61, "charge": -0.84, "hydrogen_bonds_accepted": 1}, {"atoms": "Ge2–O12", "group": "OH₂", "length_ang": 2.033, "bond_order": 0.38, "charge": -0.69, "hydrogen_bonds_accepted": 0}]}], "barrier": {"at_25_C_kJ_per_mol": {"ωB97M-V": 80.2, "PBE0-D3(BJ)": 83.0, "r²SCAN-D4": 68.1, "LC-ωPBE-D3(BJ)": 109.1, "ωB97M-V in C-PCM": 72.3}, "range_over_the_methods_kJ_per_mol": 41.0, "that_range_as_percent_of_ωB97M-V's_barrier": 51, "by_ωB97M-V_it_runs": "from intermediate 6, a side well that is reached more easily than that top, to saddle 4", "its_parts_by_ωB97M-V_kJ_per_mol": {"energy_in_a_vacuum": 187.6, "the_continuum": -93.6, "zero_point_energy": -10.2, "thermal_enthalpy": 2.7, "minus_T_times_entropy": -6.2}, "the_same_rise_by_the_structures'_B3LYP-D4_kJ_per_mol": 55.8}, "rates": [{"celsius": 25, "barrier_by_ωB97M-V_kJ_per_mol": 80.2, "log10_of_the_rate_per_second_with_1_mol_per_L_of_etchant": {"ωB97M-V": -1.2, "PBE0-D3(BJ)": -1.7, "r²SCAN-D4": 0.9, "LC-ωPBE-D3(BJ)": -6.3, "ωB97M-V in C-PCM": 0.1}, "log10_of_the_dilute_rate_constant_from_the_separate_reactants_by_ωB97M-V_L_per_mol_s": -1.2}, {"celsius": 80, "barrier_by_ωB97M-V_kJ_per_mol": 88.1, "log10_of_the_rate_per_second_with_1_mol_per_L_of_etchant": {"ωB97M-V": -0.2, "PBE0-D3(BJ)": -0.6, "r²SCAN-D4": 1.3, "LC-ωPBE-D3(BJ)": -4.5, "ωB97M-V in C-PCM": 1.4}}], "another_path": {"mechanism": "oxidation in several steps", "points": ["the reactants' complex", "held point 1", "intermediate 1", "saddle 1", "intermediate 2", {"point": "saddle 5", "what": "Between the two ends of its descents, Sn5–O13 breaks.", "unstable_mode_per_cm": "65i", "that_mode_mostly_changes": ["Sn5–O13"], "free_energy_at_25_C_kJ_per_mol": {"ωB97M-V": 52.7, "PBE0-D3(BJ)": 66.8, "r²SCAN-D4": 57.9, "LC-ωPBE-D3(BJ)": 73.2, "ωB97M-V in C-PCM": 61.8}, "energy_without_thermal_terms_by_ωB97M-V_kJ_per_mol": -5.8, "centre": "Ge2", "centre's_charge": 1.0, "centre's_neighbours": [{"atoms": "Ge2–Sn5", "group": "SnH₃(O), which leaves", "length_ang": 4.762, "bond_order": 0, "charge": 1.04}, {"atoms": "Ge2–F1", "group": "F", "length_ang": 1.855, "bond_order": 0.6, "charge": -0.64, "hydrogen_bonds_accepted": 0, "angle_from_the_leaving_atom": 164}, {"atoms": "Ge2–F3", "group": "F", "length_ang": 1.924, "bond_order": 0.5, "charge": -0.59, "hydrogen_bonds_accepted": 1, "angle_from_the_leaving_atom": 85}, {"atoms": "Ge2–F4", "group": "F", "length_ang": 1.895, "bond_order": 0.54, "charge": -0.6, "hydrogen_bonds_accepted": 1, "angle_from_the_leaving_atom": 73}], "other_changing_bonds": [{"atoms": "Sn5–O13", "length_ang": 3.004, "bond_order": 0.07}], "other_imaginary_modes_counted_as_real_per_cm": ["8i"]}, {"point": "intermediate 5", "what": "an intermediate with the bond broken and nothing in its place", "molecules": "SnC₂H₆O₃ + GeF₃⁻ + H₃O⁺ + 2 H₂O", "free_energy_at_25_C_kJ_per_mol": {"ωB97M-V": 31.4, "PBE0-D3(BJ)": 41.9, "r²SCAN-D4": 29.5, "LC-ωPBE-D3(BJ)": 53.4, "ωB97M-V in C-PCM": 44.1}, "energy_without_thermal_terms_by_ωB97M-V_kJ_per_mol": -33.1, "centre": "Ge2", "centre's_charge": 1.01, "centre's_neighbours": [{"atoms": "Ge2–Sn5", "group": "SnH₃(O), which leaves", "length_ang": 7.17, "bond_order": 0, "charge": 1.07}, {"atoms": "Ge2–F1", "group": "F", "length_ang": 1.884, "bond_order": 0.56, "charge": -0.6, "hydrogen_bonds_accepted": 1, "angle_from_the_leaving_atom": 57}, {"atoms": "Ge2–F3", "group": "F", "length_ang": 1.879, "bond_order": 0.56, "charge": -0.6, "hydrogen_bonds_accepted": 1, "angle_from_the_leaving_atom": 43}, {"atoms": "Ge2–F4", "group": "F", "length_ang": 1.907, "bond_order": 0.53, "charge": -0.59, "hydrogen_bonds_accepted": 1, "angle_from_the_leaving_atom": 70}]}, {"point": "saddle 6", "what": "Between the two ends of its descents, Ge2–O6 forms and O6–O7 breaks.", "unstable_mode_per_cm": "442i", "that_mode_mostly_changes": ["O6–O7", "Ge2–O6"], "free_energy_at_25_C_kJ_per_mol": {"ωB97M-V": 82.0, "PBE0-D3(BJ)": 74.9, "r²SCAN-D4": 38.2, "LC-ωPBE-D3(BJ)": 113.2, "ωB97M-V in C-PCM": 82.4}, "energy_without_thermal_terms_by_ωB97M-V_kJ_per_mol": 26.3, "centre": "Ge2", "centre's_charge": 1.14, "centre's_neighbours": [{"atoms": "Ge2–Sn5", "group": "SnH₃(O), which leaves", "length_ang": 3.399, "bond_order": 0.14, "charge": 0.98}, {"atoms": "Ge2–F1", "group": "F", "length_ang": 1.854, "bond_order": 0.55, "charge": -0.64, "hydrogen_bonds_accepted": 0, "angle_from_the_leaving_atom": 132}, {"atoms": "Ge2–F3", "group": "F", "length_ang": 1.865, "bond_order": 0.54, "charge": -0.59, "hydrogen_bonds_accepted": 1, "angle_from_the_leaving_atom": 115}, {"atoms": "Ge2–F4", "group": "F", "length_ang": 1.861, "bond_order": 0.55, "charge": -0.59, "hydrogen_bonds_accepted": 1, "angle_from_the_leaving_atom": 123}, {"atoms": "Ge2–O6", "group": "O(O)(Sn)", "length_ang": 2.249, "bond_order": 0.38, "charge": -0.53, "hydrogen_bonds_accepted": 0, "angle_from_the_leaving_atom": 38}], "other_changing_bonds": [{"atoms": "O6–O7", "length_ang": 1.638, "bond_order": 0.73}]}, "the products' complex"], "barrier_at_25_C_kJ_per_mol": {"ωB97M-V": 82.4, "PBE0-D3(BJ)": 74.9, "r²SCAN-D4": 68.1, "LC-ωPBE-D3(BJ)": 113.2, "ωB97M-V in C-PCM": 85.6}}, "other_minima": [{"point": "intermediate 6", "what": "an intermediate with the bond broken and nothing in its place", "molecules": "C₂H₄O₃ + GeF₃⁻ + SnH₇O₂⁺ + H₂O", "free_energy_at_25_C_kJ_per_mol": {"ωB97M-V": -0.4, "PBE0-D3(BJ)": 20.2, "r²SCAN-D4": 12.2, "LC-ωPBE-D3(BJ)": 20.5, "ωB97M-V in C-PCM": -3.2}, "energy_without_thermal_terms_by_ωB97M-V_kJ_per_mol": -57.1, "centre": "Ge2", "centre's_charge": 1.0, "centre's_neighbours": [{"atoms": "Ge2–Sn5", "group": "SnH₃(O)(O), which leaves", "length_ang": 4.775, "bond_order": 0, "charge": 1.03}, {"atoms": "Ge2–F1", "group": "F", "length_ang": 1.903, "bond_order": 0.53, "charge": -0.59, "hydrogen_bonds_accepted": 1, "angle_from_the_leaving_atom": 72}, {"atoms": "Ge2–F3", "group": "F", "length_ang": 1.854, "bond_order": 0.6, "charge": -0.62, "hydrogen_bonds_accepted": 0, "angle_from_the_leaving_atom": 39}, {"atoms": "Ge2–F4", "group": "F", "length_ang": 1.897, "bond_order": 0.54, "charge": -0.59, "hydrogen_bonds_accepted": 1, "angle_from_the_leaving_atom": 59}], "imaginary_modes_counted_as_real_per_cm": ["69i", "11i"]}, {"point": "intermediate 7", "what": "an intermediate with the bond broken and nothing in its place", "molecules": "SnC₂H₆O₃ + GeF₃⁻ + H₃O⁺ + 2 H₂O", "free_energy_at_25_C_kJ_per_mol": {"ωB97M-V": 27.7, "PBE0-D3(BJ)": 39.8, "r²SCAN-D4": 27.3, "LC-ωPBE-D3(BJ)": 48.6, "ωB97M-V in C-PCM": 26.9}, "energy_without_thermal_terms_by_ωB97M-V_kJ_per_mol": -30.8, "centre": "Ge2", "centre's_charge": 1.0, "centre's_neighbours": [{"atoms": "Ge2–Sn5", "group": "SnH₃(O)(O), which leaves", "length_ang": 4.423, "bond_order": 0, "charge": 1.05}, {"atoms": "Ge2–F1", "group": "F", "length_ang": 1.883, "bond_order": 0.55, "charge": -0.59, "hydrogen_bonds_accepted": 1, "angle_from_the_leaving_atom": 71}, {"atoms": "Ge2–F3", "group": "F", "length_ang": 1.916, "bond_order": 0.51, "charge": -0.59, "hydrogen_bonds_accepted": 1, "angle_from_the_leaving_atom": 71}, {"atoms": "Ge2–F4", "group": "F", "length_ang": 1.859, "bond_order": 0.59, "charge": -0.64, "hydrogen_bonds_accepted": 0, "angle_from_the_leaving_atom": 154}]}, {"point": "intermediate 8", "what": "an intermediate with the bond broken and nothing in its place", "molecules": "C₂H₄O₃ + GeF₃⁻ + SnH₅O⁺ + 2 H₂O", "free_energy_at_25_C_kJ_per_mol": {"ωB97M-V": 19.8, "PBE0-D3(BJ)": 33.4, "r²SCAN-D4": 30.5, "LC-ωPBE-D3(BJ)": 37.9, "ωB97M-V in C-PCM": 29.2}, "energy_without_thermal_terms_by_ωB97M-V_kJ_per_mol": -34.4, "centre": "Ge2", "centre's_charge": 1.0, "centre's_neighbours": [{"atoms": "Ge2–Sn5", "group": "SnH₃(O), which leaves", "length_ang": 4.598, "bond_order": 0, "charge": 1.08}, {"atoms": "Ge2–F1", "group": "F", "length_ang": 1.854, "bond_order": 0.6, "charge": -0.63, "hydrogen_bonds_accepted": 0, "angle_from_the_leaving_atom": 178}, {"atoms": "Ge2–F3", "group": "F", "length_ang": 1.934, "bond_order": 0.49, "charge": -0.57, "hydrogen_bonds_accepted": 2, "angle_from_the_leaving_atom": 89}, {"atoms": "Ge2–F4", "group": "F", "length_ang": 1.887, "bond_order": 0.55, "charge": -0.6, "hydrogen_bonds_accepted": 1, "angle_from_the_leaving_atom": 90}], "imaginary_modes_counted_as_real_per_cm": ["21i"]}], "ways_into_side_wells": [{"from": "intermediate 1", "to": "intermediate 8", "point": "saddle 7", "what": "Between the two ends of its descents, Ge2–Sn5 breaks.", "unstable_mode_per_cm": "24i", "that_mode_mostly_changes": ["Ge2–Sn5"], "free_energy_at_25_C_kJ_per_mol": {"ωB97M-V": 37.3, "PBE0-D3(BJ)": 54.7, "r²SCAN-D4": 53.0, "LC-ωPBE-D3(BJ)": 52.5, "ωB97M-V in C-PCM": 43.2}, "energy_without_thermal_terms_by_ωB97M-V_kJ_per_mol": -5.3, "centre": "Ge2", "centre's_charge": 1.0, "centre's_neighbours": [{"atoms": "Ge2–Sn5", "group": "SnH₃(O), which leaves", "length_ang": 4.03, "bond_order": 0.06, "charge": 1.04}, {"atoms": "Ge2–F1", "group": "F", "length_ang": 1.86, "bond_order": 0.59, "charge": -0.64, "hydrogen_bonds_accepted": 0, "angle_from_the_leaving_atom": 124}, {"atoms": "Ge2–F3", "group": "F", "length_ang": 1.861, "bond_order": 0.59, "charge": -0.64, "hydrogen_bonds_accepted": 0, "angle_from_the_leaving_atom": 142}, {"atoms": "Ge2–F4", "group": "F", "length_ang": 1.916, "bond_order": 0.51, "charge": -0.6, "hydrogen_bonds_accepted": 1, "angle_from_the_leaving_atom": 82}], "other_imaginary_modes_counted_as_real_per_cm": ["51i"]}, {"from": "intermediate 8", "to": "intermediate 6", "point": "held point 2", "what": "No lower saddle was found for this part, in which Sn5–O12 forms. In its place this is the structure relaxed with Sn5–O12 held apart, from which DFT falls to the bonded side when it's let go.", "force_left_on_that_bond_eV_per_ang": 0.03, "free_energy_at_25_C_kJ_per_mol": {"ωB97M-V": 27.6, "PBE0-D3(BJ)": 44.8, "r²SCAN-D4": 39.8, "LC-ωPBE-D3(BJ)": 45.9, "ωB97M-V in C-PCM": 44.1}, "energy_without_thermal_terms_by_ωB97M-V_kJ_per_mol": -22.4, "centre": "Ge2", "centre's_charge": 1.0, "centre's_neighbours": [{"atoms": "Ge2–Sn5", "group": "SnH₃(O), which leaves", "length_ang": 5.123, "bond_order": 0, "charge": 1.06}, {"atoms": "Ge2–F1", "group": "F", "length_ang": 1.902, "bond_order": 0.53, "charge": -0.59, "hydrogen_bonds_accepted": 1, "angle_from_the_leaving_atom": 48}, {"atoms": "Ge2–F3", "group": "F", "length_ang": 1.853, "bond_order": 0.6, "charge": -0.63, "hydrogen_bonds_accepted": 0, "angle_from_the_leaving_atom": 81}, {"atoms": "Ge2–F4", "group": "F", "length_ang": 1.903, "bond_order": 0.53, "charge": -0.59, "hydrogen_bonds_accepted": 1, "angle_from_the_leaving_atom": 44}], "other_changing_bonds": [{"atoms": "Sn5–O12", "length_ang": 3.649, "bond_order": 0}], "other_imaginary_modes_counted_as_real_per_cm": ["55i", "9i"]}, {"from": "intermediate 2", "to": "intermediate 7", "point": "saddle 8", "what": "Between the two ends of its descents, Sn5–O10 forms and Sn5–O13 breaks.", "unstable_mode_per_cm": "63i", "that_mode_mostly_changes": ["Sn5–O13"], "free_energy_at_25_C_kJ_per_mol": {"ωB97M-V": 47.2, "PBE0-D3(BJ)": 62.0, "r²SCAN-D4": 50.6, "LC-ωPBE-D3(BJ)": 69.0, "ωB97M-V in C-PCM": 51.3}, "energy_without_thermal_terms_by_ωB97M-V_kJ_per_mol": -14.0, "centre": "Ge2", "centre's_charge": 1.0, "centre's_neighbours": [{"atoms": "Ge2–Sn5", "group": "SnH₃(O)(O), which leaves", "length_ang": 4.511, "bond_order": 0, "charge": 1.01}, {"atoms": "Ge2–F1", "group": "F", "length_ang": 1.855, "bond_order": 0.6, "charge": -0.63, "hydrogen_bonds_accepted": 0, "angle_from_the_leaving_atom": 168}, {"atoms": "Ge2–F3", "group": "F", "length_ang": 1.924, "bond_order": 0.51, "charge": -0.59, "hydrogen_bonds_accepted": 1, "angle_from_the_leaving_atom": 88}, {"atoms": "Ge2–F4", "group": "F", "length_ang": 1.896, "bond_order": 0.54, "charge": -0.6, "hydrogen_bonds_accepted": 1, "angle_from_the_leaving_atom": 76}], "other_changing_bonds": [{"atoms": "Sn5–O10", "length_ang": 2.594, "bond_order": 0.14}, {"atoms": "Sn5–O13", "length_ang": 3.081, "bond_order": 0.07}], "other_imaginary_modes_counted_as_real_per_cm": ["6i"]}], "net_reaction": {"about": "That bond's reaction with the neutral reagent, between separate molecules in the continuum with no explicit water, each at 1 mol/L but for water, which is pure. The path's own products may differ from these, as by taking up water. Against eight measured equilibria, ωB97M-V's net reactions are 28 kJ/mol (109%) too favourable for the four in which HF replaces a borate's OH, and 6 (47%) off on average for the rest.", "smiles": "CC(=O)OO + [F][Ge]([F])([F])[SnH3] >> CC(=O)O + [F][Ge]([F])([F])[O][SnH3]", "free_energy_at_25_C_kJ_per_mol": {"ωB97M-V": -322.1, "PBE0-D3(BJ)": -308.5, "r²SCAN-D4": -315.3, "LC-ωPBE-D3(BJ)": -329.4, "CCSD(T)": -338.1, "ωB97M-V in C-PCM": -327.1}, "energy_without_thermal_terms_by_ωB97M-V_kJ_per_mol": -327.0}, "other_saddles_or_held_points": {"about": "These are the structures' own B3LYP-D4 energies, with no thermal terms, above the reactants' complex. None is on the paths above.", "list": [{"between": ["intermediate 3", "an intermediate with the bond broken and nothing in its place"], "is_a_saddle": true, "energy_kJ_per_mol": 4.8, "changing_bonds_ang": ["Sn–O 3.11", "Sn–O 3.03"]}, {"between": ["the reactants' complex", "an adduct"], "is_a_saddle": true, "energy_kJ_per_mol": 9.7, "changing_bonds_ang": ["Ge–O 3.40"]}, {"between": ["an intermediate with the bond whole", "an intermediate with the bond whole"], "is_a_saddle": true, "energy_kJ_per_mol": 12.7, "changing_bonds_ang": ["Sn–O 3.07", "Sn–O 2.81"]}, {"between": ["intermediate 5", "an intermediate with the bond whole"], "is_a_saddle": true, "energy_kJ_per_mol": 20.4, "changing_bonds_ang": ["Ge–Sn 3.36", "Sn–O 2.59", "Sn–O 2.26", "O–H 1.30", "O–H 1.14"]}, {"between": ["the products' complex", "intermediate 6"], "is_a_saddle": true, "energy_kJ_per_mol": 20.5, "changing_bonds_ang": ["Ge–O 2.33", "O–O 1.66"]}, {"between": ["intermediate 8", "a side reaction's product"], "is_a_saddle": true, "energy_kJ_per_mol": 21.7, "changing_bonds_ang": ["F–Sn 2.32", "Sn–O 3.30", "Sn–O 2.34"]}, {"between": ["intermediate 4", "intermediate 1"], "is_a_saddle": true, "energy_kJ_per_mol": 27.2, "changing_bonds_ang": ["Ge–Sn 3.68", "Sn–O 2.97"]}, {"between": ["intermediate 1", "an adduct"], "is_a_saddle": false, "energy_kJ_per_mol": 28.4, "changing_bonds_ang": ["Sn–O 3.65"]}, {"between": ["the products' complex", "an adduct"], "is_a_saddle": true, "energy_kJ_per_mol": 51.0, "changing_bonds_ang": ["Ge–Sn 2.77", "Ge–O 3.25", "Sn–O 2.53", "O–O 1.68"]}]}, "starts_in_the_search": 12424, "doubts": ["Some of these results are doubtful; see the notes after them."], "series": ["MF₃–M′H₃, in which what changes is the elements M and M′", "GeF₃–SnH₃ with each etchant"], "structures_ang": {"the separate cluster": ["F -0.847 2.278 -0.746", "Ge 0.200 1.126 0.120", "F 0.111 1.844 1.748", "F 1.783 1.776 -0.376", "Sn -0.265 -1.490 -0.158", "H 0.107 -1.752 -1.793", "H 0.819 -2.170 0.957", "H -1.908 -1.612 0.249"], "the reactants' complex": ["F -2.436 1.114 0.708", "Ge -1.177 1.697 1.843", "F -0.842 0.190 2.725", "F -2.307 2.406 3.040", "Sn 0.767 3.300 0.981", "O 0.243 0.241 0.019", "O 1.463 -0.397 0.385", "C 1.312 -1.722 0.618", "C 2.599 -2.317 1.100", "O 0.264 -2.315 0.467", "O -1.951 -0.877 -3.006", "O 0.335 0.477 -2.535", "O -2.309 -1.511 -0.369", "H 0.450 3.403 -0.683", "H 2.173 2.456 1.413", "H 0.505 4.741 1.847", "H 0.323 0.355 -0.996", "H 2.498 -2.503 2.182", "H 2.752 -3.282 0.597", "H 3.451 -1.649 0.926", "H -1.837 -1.695 -3.514", "H -2.122 -1.171 -2.073", "H -0.499 0.006 -2.808", "H 0.214 1.402 -2.802", "H -2.475 -0.630 0.013", "H -1.396 -1.721 -0.078"], "held point 1": ["F -1.711 -2.434 2.812", "Ge -1.501 -0.695 3.131", "F -1.053 -0.868 4.865", "F -3.192 -0.212 3.408", "Sn 0.256 0.852 1.842", "O -0.207 -1.471 -1.612", "O -0.887 -1.254 -0.371", "C -2.220 -1.016 -0.485", "C -2.843 -1.021 -1.840", "O -2.794 -0.811 0.568", "O 0.494 0.963 -2.222", "O 4.187 0.239 0.248", "O 2.459 2.130 -0.771", "H 1.406 -0.267 1.299", "H 0.801 1.857 3.104", "H -0.667 1.639 0.661", "H 3.631 -0.384 0.744", "H -2.656 -1.983 -2.339", "H -2.388 -0.235 -2.461", "H -3.919 -0.845 -1.734", "H 0.745 1.035 -3.155", "H 1.240 1.380 -1.713", "H 0.115 -0.535 -1.843", "H 4.613 -0.305 -0.433", "H 2.984 2.775 -1.268", "H 3.111 1.467 -0.436"], "intermediate 1": ["F 2.889 -0.720 -4.300", "Ge 1.784 -0.936 -2.872", "F 3.118 -1.642 -1.788", "F 1.165 -2.569 -3.387", "Sn 0.053 1.215 -1.716", "O 2.379 -2.685 0.522", "O 2.097 -1.513 1.290", "C 0.782 -1.187 1.305", "C 0.536 -0.045 2.240", "O -0.054 -1.777 0.652", "O -1.310 2.799 -0.782", "O -2.699 -0.877 0.780", "O -2.642 1.797 1.234", "H 1.167 1.275 -0.444", "H -1.227 0.112 -1.698", "H 0.320 2.173 -3.089", "H 2.686 -2.300 -0.342", "H 0.046 -0.449 3.140", "H -0.152 0.663 1.760", "H 1.468 0.458 2.528", "H -0.848 3.602 -0.489", "H -2.182 1.941 2.075", "H -3.128 -1.373 1.494", "H -1.777 -1.220 0.751", "H -1.811 2.445 0.024", "H -2.660 0.811 1.112"], "saddle 1": ["F 1.662 1.461 4.435", "Ge 1.163 0.671 2.837", "F -0.642 0.572 3.359", "F 1.508 -1.060 3.488", "Sn 1.254 2.188 -0.497", "O 0.763 -0.872 -0.100", "O 0.350 -1.410 -1.359", "C -0.940 -1.137 -1.668", "C -1.252 -1.601 -3.058", "O -1.709 -0.579 -0.913", "O -2.160 -1.166 1.866", "O 0.161 -2.661 1.699", "O 0.987 3.905 -1.921", "H 2.239 3.088 0.545", "H -0.395 2.065 -0.170", "H 2.012 1.131 -1.574", "H -0.747 -2.299 1.845", "H -0.493 -2.294 -3.441", "H -1.287 -0.711 -3.707", "H -2.245 -2.071 -3.061", "H -1.704 -0.491 2.412", "H -2.024 -0.868 0.945", "H 0.684 -2.281 2.435", "H 0.556 -1.624 0.557", "H 1.807 4.324 -2.241", "H 0.451 3.722 -2.713"], "intermediate 2": ["F 0.512 -2.356 4.279", "Ge 1.102 -2.873 2.595", "F -0.645 -2.609 1.858", "F 1.622 -1.102 2.186", "Sn -0.771 2.122 -1.708", "O -0.987 0.030 -1.041", "O 0.333 -0.536 -0.987", "C 0.356 -1.852 -1.285", "C 1.758 -2.381 -1.213", "O -0.634 -2.494 -1.570", "O 0.069 1.029 2.610", "O -1.685 -0.329 1.345", "O -0.723 4.478 -2.373", "H -0.113 1.721 -3.219", "H 0.279 2.597 -0.464", "H -2.444 2.346 -1.542", "H -1.452 -0.155 0.339", "H 1.769 -3.241 -0.527", "H 2.471 -1.621 -0.872", "H 2.043 -2.739 -2.215", "H 0.743 0.309 2.560", "H -0.112 1.151 3.555", "H -1.065 0.289 1.888", "H -1.349 -1.255 1.548", "H -1.248 4.669 -3.169", "H 0.170 4.804 -2.576"], "saddle 2": ["F 0.286 -2.545 4.161", "Ge 1.314 -2.811 2.630", "F -0.213 -2.724 1.529", "F 1.639 -0.954 2.462", "Sn -0.615 2.355 -1.700", "O -0.790 0.157 -0.630", "O 0.465 -0.522 -0.618", "C 0.374 -1.774 -1.172", "C 1.729 -2.409 -1.176", "O -0.652 -2.230 -1.608", "O -0.179 1.004 2.181", "O -2.207 -0.878 1.941", "O -0.590 4.445 -2.645", "H -0.426 1.523 -3.161", "H 0.750 2.714 -0.771", "H -2.165 2.618 -1.075", "H -1.019 0.195 0.328", "H 1.615 -3.477 -0.944", "H 2.409 -1.930 -0.461", "H 2.144 -2.311 -2.192", "H 0.535 0.347 2.348", "H -0.118 1.648 2.901", "H -1.635 -0.147 2.253", "H -1.569 -1.609 1.802", "H -1.312 4.630 -3.272", "H 0.231 4.684 -3.111"], "intermediate 3": ["F 1.107 -1.617 2.784", "Ge -0.550 -1.353 3.576", "F -0.658 0.417 2.936", "F -1.452 -2.031 2.025", "Sn -0.270 0.676 -0.556", "O -0.789 -1.826 -0.422", "O 0.388 -2.640 -0.488", "C 0.675 -3.001 -1.766", "C 1.929 -3.822 -1.795", "O 0.000 -2.674 -2.714", "O 0.180 2.946 2.382", "O -1.687 4.441 -1.323", "O 0.145 2.824 -0.264", "H -0.160 0.651 -2.247", "H 1.094 0.231 0.335", "H -1.821 0.711 0.123", "H -1.047 -1.955 0.549", "H 2.310 -4.033 -0.789", "H 2.685 -3.266 -2.371", "H 1.714 -4.761 -2.326", "H -0.074 2.028 2.627", "H 1.067 3.072 2.753", "H -1.878 4.193 -2.242", "H -2.541 4.365 -0.868", "H 0.184 2.988 0.727", "H -0.551 3.436 -0.645"], "saddle 3": ["F 1.184 -1.474 2.532", "Ge -0.345 -1.231 3.556", "F -0.678 0.461 2.790", "F -1.426 -2.070 2.224", "Sn -0.204 0.686 -0.877", "O -1.024 -2.038 -0.314", "O -0.009 -3.038 -0.451", "C 0.817 -2.758 -1.480", "C 1.837 -3.840 -1.655", "O 0.708 -1.754 -2.155", "O 0.378 2.873 2.287", "O -1.929 4.382 -1.063", "O 0.076 2.793 -0.325", "H -0.039 0.950 -2.542", "H 1.119 0.180 0.039", "H -1.786 0.531 -0.292", "H -1.163 -2.054 0.681", "H 1.781 -4.591 -0.859", "H 2.834 -3.376 -1.675", "H 1.662 -4.319 -2.631", "H 0.049 1.980 2.541", "H 1.313 2.884 2.545", "H -1.890 4.588 -2.011", "H -2.790 3.949 -0.942", "H 0.204 2.894 0.671", "H -0.678 3.394 -0.595"], "intermediate 4": ["F 0.119 -0.973 4.206", "Ge 1.704 -0.114 3.762", "F 0.767 1.297 2.932", "F 1.797 -1.060 2.107", "Sn 0.284 0.920 -1.571", "O -0.198 -1.322 0.512", "O 0.093 -2.586 -0.087", "C 0.626 -2.480 -1.312", "C 0.908 -3.822 -1.902", "O 0.856 -1.416 -1.868", "O -1.663 1.109 1.777", "O -0.314 3.120 -1.540", "O -1.890 3.492 0.506", "H 1.004 1.090 -3.098", "H 1.271 1.054 -0.208", "H -1.349 0.501 -1.491", "H 0.572 -1.216 1.150", "H 0.393 -3.887 -2.872", "H 0.587 -4.636 -1.242", "H 1.992 -3.890 -2.085", "H -0.777 1.136 2.203", "H -1.604 0.380 1.139", "H 0.428 3.745 -1.479", "H -0.930 3.326 -0.762", "H -2.818 3.617 0.251", "H -1.859 2.614 0.972"], "saddle 4": ["F 3.770 -2.828 0.153", "Ge 1.958 -2.450 0.184", "F 1.753 -3.002 1.933", "F 1.473 -4.104 -0.511", "Sn -1.420 -0.216 0.454", "O 1.807 -0.087 0.658", "O 2.006 1.440 1.212", "C 0.892 2.042 1.520", "C 1.112 3.404 2.122", "O -0.248 1.591 1.358", "O -3.703 -1.361 -2.806", "O -2.652 -1.962 -0.433", "O 2.061 0.678 -1.873", "H -0.834 -1.270 1.636", "H -0.705 -0.025 -1.064", "H -2.806 0.700 0.805", "H 2.335 1.609 -1.914", "H 0.700 3.391 3.144", "H 2.173 3.677 2.151", "H 0.543 4.137 1.531", "H -3.200 -1.760 -3.534", "H 1.916 0.162 -0.317", "H -3.372 -2.282 0.135", "H -3.066 -1.749 -1.320", "H 1.167 0.670 -2.253", "H -3.657 -0.405 -2.971"], "the products' complex": ["F -2.909 -1.866 -0.580", "Ge -1.368 -1.310 -1.389", "F -2.286 -0.371 -2.640", "F -1.351 -2.796 -2.437", "Sn -2.454 0.246 1.648", "O -1.406 0.144 -0.162", "O 2.048 0.643 -0.727", "C 1.586 1.803 -0.301", "C 2.637 2.727 0.232", "O 0.387 2.088 -0.339", "O 0.301 -0.765 -1.950", "O -0.458 -2.449 0.026", "O 1.310 -1.237 1.514", "H -1.650 1.571 2.347", "H -2.138 -1.263 2.355", "H -4.048 0.532 1.140", "H -0.732 0.870 -0.303", "H 2.181 3.626 0.663", "H 3.237 2.200 0.990", "H 3.317 3.007 -0.588", "H 0.683 -1.382 -2.593", "H 1.323 0.082 -1.194", "H -1.104 -2.854 0.629", "H 0.213 -1.960 0.609", "H 0.865 -0.635 2.132", "H 1.815 -0.653 0.920"], "saddle 5": ["F 2.402 -1.094 3.807", "Ge 1.849 -0.650 2.093", "F 0.140 -1.475 2.407", "F 1.173 1.021 2.678", "Sn -0.275 1.382 -1.654", "O -0.967 -0.630 -1.308", "O 0.168 -1.489 -1.117", "C 0.336 -2.384 -2.119", "C 1.520 -3.260 -1.832", "O -0.380 -2.442 -3.094", "O -1.130 1.996 1.748", "O -1.788 -0.430 1.130", "O -0.194 3.982 -0.153", "H 0.316 1.369 -3.250", "H 0.909 1.393 -0.447", "H -1.838 1.999 -1.450", "H -1.536 -0.561 0.144", "H 1.180 -4.306 -1.816", "H 2.001 -3.007 -0.879", "H 2.240 -3.147 -2.657", "H -0.265 1.738 2.152", "H -1.660 2.360 2.476", "H -1.632 0.562 1.345", "H -1.075 -0.916 1.659", "H -0.572 3.426 0.560", "H -0.922 4.562 -0.423"], "intermediate 5": ["F 2.566 -1.164 -1.159", "Ge 2.463 -0.254 -2.806", "F 1.258 1.007 -2.109", "F 1.037 -1.381 -3.385", "Sn -2.841 -0.221 2.019", "O -1.509 1.142 1.112", "O -0.173 0.727 1.451", "C 0.747 1.691 1.206", "C 2.124 1.199 1.541", "O 0.460 2.785 0.774", "O -0.982 -1.643 -1.793", "O -1.397 0.827 -1.603", "O 0.447 -1.922 0.300", "H -2.465 -0.063 3.668", "H -4.270 0.520 1.480", "H -2.432 -1.705 1.303", "H -1.259 -0.630 -1.716", "H 2.731 1.234 0.624", "H 2.114 0.179 1.941", "H 2.568 1.889 2.274", "H -0.259 -1.636 -2.487", "H -0.473 -1.828 -0.909", "H -1.506 1.004 -0.636", "H -0.461 1.060 -1.796", "H 1.294 -1.672 -0.137", "H 0.217 -1.146 0.843"], "saddle 6": ["F 2.868 -1.299 -3.525", "Ge 1.972 -0.910 -1.949", "F 1.275 0.672 -2.648", "F 0.488 -1.898 -2.483", "Sn 3.022 -0.718 1.279", "O 1.205 -0.797 0.162", "O -0.010 -0.793 1.260", "C -0.339 0.416 1.677", "C -1.587 0.398 2.520", "O 0.277 1.436 1.390", "O -0.389 2.189 -1.217", "O -2.464 0.830 -1.344", "O -1.714 -1.538 -0.956", "H 3.825 0.681 0.742", "H 3.805 -2.189 0.940", "H 2.363 -0.611 2.842", "H -1.289 -1.507 -0.078", "H -2.430 0.660 1.858", "H -1.506 1.164 3.302", "H -1.777 -0.590 2.959", "H 0.251 1.695 -1.781", "H -1.584 1.442 -1.276", "H -3.068 1.085 -0.624", "H -2.171 -0.168 -1.180", "H -0.964 -1.710 -1.572", "H -0.057 2.060 -0.302"], "intermediate 6": ["F 2.202 1.585 2.387", "Ge 1.607 3.390 2.478", "F -0.163 2.866 2.307", "F 1.798 3.567 0.599", "Sn -1.302 1.064 -0.509", "O 3.170 0.300 0.357", "O 2.481 -0.951 0.450", "C 1.838 -1.274 -0.692", "C 1.160 -2.602 -0.561", "O 1.817 -0.557 -1.673", "O 0.711 1.963 -1.178", "O -3.402 0.172 0.021", "O -3.163 -2.491 -0.029", "H -1.458 0.344 -2.035", "H -1.927 2.614 -0.248", "H -0.579 0.182 0.741", "H 2.774 0.795 1.131", "H 1.427 -3.220 -1.430", "H 0.073 -2.426 -0.587", "H 1.428 -3.115 0.371", "H 1.345 1.233 -1.350", "H 1.137 2.553 -0.503", "H -3.727 0.433 0.899", "H -3.367 -0.828 0.024", "H -3.650 -2.901 -0.762", "H -2.231 -2.697 -0.207"], "intermediate 7": ["F 1.298 0.659 -0.895", "Ge 0.899 1.952 -2.204", "F -0.748 1.068 -2.626", "F 1.795 0.981 -3.512", "Sn -1.909 2.443 1.178", "O -1.635 0.292 1.178", "O -0.394 -0.321 1.533", "C 0.574 0.527 1.891", "C 1.835 -0.178 2.260", "O 0.392 1.735 1.928", "O -0.686 -2.836 -1.306", "O -1.953 -0.660 -1.192", "O 1.825 -1.970 -0.967", "H -0.976 3.230 -0.003", "H -3.477 2.040 0.596", "H -1.949 3.055 2.763", "H -1.439 -1.571 -1.233", "H 2.666 0.280 1.704", "H 1.777 -1.251 2.043", "H 2.012 -0.023 3.335", "H -0.917 -3.415 -0.563", "H 2.390 -2.154 -1.733", "H -1.865 -0.297 -0.241", "H -1.474 -0.002 -1.786", "H 1.689 -0.995 -0.975", "H 0.272 -2.588 -1.171"], "intermediate 8": ["F -2.223 2.763 2.868", "Ge -1.438 1.204 2.244", "F -1.017 2.057 0.561", "F -3.075 0.596 1.529", "Sn 0.642 -2.606 0.725", "O 1.357 3.214 0.361", "O 1.863 2.460 -0.743", "C 2.352 1.241 -0.385", "C 2.941 0.550 -1.576", "O 2.303 0.814 0.746", "O -0.890 -1.938 -0.587", "O -0.582 0.432 -1.577", "O -3.272 -1.846 0.444", "H 0.507 -1.533 2.031", "H 0.082 -4.187 0.985", "H 1.977 -2.425 -0.301", "H 0.437 2.849 0.464", "H 2.718 1.076 -2.512", "H 2.551 -0.477 -1.609", "H 4.032 0.499 -1.433", "H -0.759 -1.011 -0.990", "H -1.823 -1.945 -0.181", "H -0.771 1.064 -0.850", "H -1.246 0.617 -2.259", "H -3.264 -0.969 0.895", "H -3.403 -2.498 1.150"], "saddle 7": ["F -1.006 -2.478 3.672", "Ge -0.382 -0.731 3.548", "F -0.721 -0.389 5.345", "F -2.118 -0.090 3.054", "Sn 0.617 1.090 0.094", "O -2.872 -0.895 0.697", "O -1.616 -1.497 0.377", "C -1.623 -2.852 0.499", "C -0.275 -3.404 0.145", "O -2.594 -3.486 0.842", "O 1.062 4.628 -1.779", "O 1.997 0.913 -3.669", "O 1.788 2.141 -1.359", "H -0.945 1.285 -0.532", "H 1.363 -0.419 -0.066", "H 1.012 2.022 1.453", "H -2.674 -0.533 1.608", "H 0.096 -3.976 1.008", "H 0.438 -2.614 -0.116", "H -0.397 -4.098 -0.700", "H 0.098 4.734 -1.716", "H 1.420 5.222 -1.099", "H 2.743 0.291 -3.673", "H 1.217 0.365 -3.855", "H 1.506 3.096 -1.526", "H 1.865 1.675 -2.251"], "held point 2": ["F 1.107 0.802 2.794", "Ge 2.374 2.220 2.791", "F 3.218 1.537 1.289", "F 1.216 3.277 1.712", "Sn -1.755 1.326 -0.106", "O 1.429 -1.474 1.574", "O 1.463 -1.017 0.216", "C 0.648 -1.704 -0.614", "C -0.155 -2.837 -0.074", "O 0.655 -1.320 -1.773", "O 0.030 2.447 -0.427", "O -3.782 -1.689 -0.447", "O 1.658 1.274 -2.060", "H -2.067 0.921 -1.722", "H -2.713 2.543 0.585", "H -1.242 0.083 0.921", "H 1.297 -0.605 2.050", "H 0.512 -3.597 0.361", "H -0.749 -3.269 -0.887", "H -0.810 -2.475 0.732", "H 0.700 2.011 -1.059", "H 0.513 2.752 0.394", "H -2.966 -1.818 0.060", "H -3.477 -1.302 -1.282", "H 1.370 0.333 -2.055", "H 1.526 1.581 -2.971"], "saddle 8": ["F 2.668 -1.210 3.294", "Ge 1.877 -0.748 1.681", "F 0.208 -1.529 2.234", "F 1.343 0.936 2.368", "Sn -0.344 1.161 -1.750", "O -1.299 -0.761 -1.268", "O -0.551 -1.978 -1.169", "C 0.656 -1.943 -1.744", "C 1.386 -3.237 -1.598", "O 1.080 -0.938 -2.294", "O -1.013 1.995 1.726", "O -1.834 -0.402 1.219", "O -0.299 3.893 -0.326", "H 0.043 1.420 -3.386", "H 0.868 1.309 -0.583", "H -1.919 1.710 -1.372", "H -1.705 -0.560 0.211", "H 0.739 -4.025 -1.193", "H 2.235 -3.070 -0.918", "H 1.783 -3.531 -2.581", "H -0.116 1.705 2.025", "H -1.435 2.390 2.506", "H -1.613 0.584 1.400", "H -1.085 -0.914 1.665", "H -0.594 3.333 0.422", "H -1.081 4.411 -0.567"]}, "notes_on_the_results": {"doubts": ["For saddle 7: the surface is so flat that the vibrations don't confirm it as a saddle."]}, "run_times": ["search by a learned potential (OrbMol-v2) plus a model of solvation, 3 runs (26 atoms): 410 to 844 s each on 32 vCPUs (AMD EPYC).", "convergence of saddles, with the descents to their ends, by B3LYP-D4 in C-PCM water, in PySCF, 23 runs (26 atoms): 242 to 2,257 s each on 8 vCPUs (AMD EPYC, Intel Xeon).", "relaxation of the lowest candidates by B3LYP-D4 in C-PCM water, in PySCF, 11 runs (26 atoms): 449 to 1,654 s each on 8 vCPUs (AMD EPYC, Intel Xeon).", "vibrations by B3LYP-D4 in C-PCM water, in PySCF, 20 runs (26 atoms): 499 to 936 s each on 32 vCPUs (AMD EPYC, Intel Xeon).", "def2-TZVPD single points in PySCF, in four functionals in SMD water, and in ωB97M-V also in C-PCM and a vacuum, 24 runs (26 atoms): 594 to 1,016 s each on 8 vCPUs (AMD EPYC, Intel Xeon).", "search by a learned potential (OrbMol-v2) plus a model of solvation, 4 runs (8 to 9 atoms): 22 to 279 s each on 4 vCPUs (AMD EPYC).", "relaxation of the lowest candidates by B3LYP-D4 in C-PCM water, in PySCF, 5 runs (8 to 18 atoms): 30 to 351 s each on 4 vCPUs (AMD EPYC).", "vibrations by B3LYP-D4 in C-PCM water, in PySCF, 4 runs (8 to 9 atoms): 50 to 156 s each on 4 vCPUs (AMD EPYC).", "search by a learned potential (OrbMol-v2) plus a model of solvation, 2 runs (18 atoms): 284 to 634 s each on 16 vCPUs (AMD EPYC).", "vibrations by B3LYP-D4 in C-PCM water, in PySCF (18 atoms): 214 s on 16 vCPUs (AMD EPYC).", "def2-TZVPD single points in PySCF, in four functionals in SMD water, and in ωB97M-V also in C-PCM and a vacuum, 5 runs (8 to 18 atoms): 44 to 325 s each on 4 vCPUs (AMD EPYC)."]}